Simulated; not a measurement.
{"formula": "ZrZnInAl", "space_group": "Pmmm", "property": "relaxed structure and formation energy", "method": {"name": "r²SCAN", "program": "dft", "known_error": "On alloys and other crystals with few anions or none in our tests, it missed measured formation enthalpies by 0.05 eV per atom and volumes by 1.5% on average. Its competing phases and elements may have used any of our builds. Put on one zero, their energies agreed within 0.13 meV per atom in nine of ten, but about one magnetic run in fifty ended in another state."}, "notes": ["A learned potential took the relaxation's first steps, and DFT finished it. No distortion of lower symmetry was looked for, except any that an order of spins or orbitals brings, so the crystal may be unstable against one.", "The hull is built from a list of measured and predicted phases of these elements, in the same method. Most of those were relaxed by a learned potential and then loosely by DFT, which in a few left the potential's cell as it was.", "In our tests the cohesive energies of 22 transition metals missed by 0.4 eV per atom on average, and a compound carries its elements' errors in proportion.", "The states at the Fermi level are averaged over about 0.1 eV.", "Our list of phases has no other structure of this formula, so none was compared."], "structure": {"cell": {"a": 4.133, "b": 4.168, "c": 4.259}, "sites": [["Zr", "1a", 0, 0, 0], ["Zn", "1d", 0.5, 0, 0.5], ["In", "1g", 0, 0.5, 0.5], ["Al", "1f", 0.5, 0.5, 0]], "relaxed_in": "r²SCAN", "before_relaxation": {"source": "a calculated one from the Alexandria database", "space_group": "Pmmm", "cell": {"a": 4.163, "b": 4.18, "c": 4.299}, "sites": [["Zr", "1a", 0, 0, 0], ["Zn", "1d", 0.5, 0, 0.5], ["In", "1g", 0, 0.5, 0.5], ["Al", "1f", 0.5, 0.5, 0]]}}, "values": {"formation_energy_eV_per_atom": -0.407, "energy_above_hull_meV_per_atom": 31, "cohesive_energy_eV_per_atom": 3.7, "band_gap_eV": 0.0, "states_at_fermi_level_per_eV_per_atom": 0.24, "unenhanced_sommerfeld_coefficient_mJ_per_K2_per_mol_of_atoms": 0.56, "density_g_per_cm3": 6.76, "volume_Å3_per_atom": 18.34, "magnetic_order": "none", "dimensions_of_bonding": 3, "is_polar": false, "nearest_neighbours_Å": {"Zn–In": 2.93, "Zr–Al": 2.93}, "neighbours": {"Zr": "4 Al at 2.93 Å, 4 Zn at 2.97 Å and 4 In at 2.98 Å [cuboctahedron]", "Zn": "4 In at 2.93 Å, 4 Zr at 2.97 Å and 4 Al at 2.98 Å [cuboctahedron]", "In": "4 Zn at 2.93 Å, 4 Al at 2.97 Å and 4 Zr at 2.98 Å [cuboctahedron]", "Al": "4 Zr at 2.93 Å, 4 In at 2.97 Å and 4 Zn at 2.98 Å [cuboctahedron]"}, "lowest_mixture_of_other_formulas": [{"formula": "Zr2Zn3Al3", "space_group": "Im-3m", "share_of_atoms": 0.667, "formation_energy_eV_per_atom": -0.49, "structure_is_from": "our own calculations"}, {"formula": "ZrIn3", "space_group": "I4/mmm", "share_of_atoms": 0.333, "formation_energy_eV_per_atom": -0.335, "structure_is_from": "the Materials Project"}], "energy_above_that_mixture_meV_per_atom": 31}, "notes_on_the_results": {"notes": ["The formation energy is relative to ω-Zr (lower in r²SCAN than its usual form), hcp Zn, tetragonal In and fcc Al.", "No lower state came from starting with parallel spins."]}, "run_times": {"relaxation_and_ground_state": ["The learned potential PET-MAD, first guess at the structure, which DFT may not use (4 atoms): 11 s on 4 vCPUs (AMD EPYC).", "r²SCAN single point, 4 runs (4 atoms): from 6 s (432 k-points, light settings) to 9 s (432 k-points, spin-polarised, light settings) on 4 vCPUs (AMD EPYC), summing to 31 s.", "r²SCAN relaxation (4 atoms, 500 k-points, 5 steps): 13 s on 4 vCPUs (AMD EPYC).", "r²SCAN relaxation (4 atoms, 2,904 k-points, 4 steps): 13 s on 16 vCPUs (AMD EPYC).", "r²SCAN single point with band energies (4 atoms, 588 k-points, bands at 462 k-points): 11 s on 4 vCPUs (AMD EPYC).", "Together these used 7.9 vCPU-minutes."]}}